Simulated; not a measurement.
{"material": "amorphous SiO₂/largely crystalline HfO₂ with an oxide layer of 50% Nb and 50% Tb", "family": "dipole layers between amorphous silica and largely crystalline hafnia", "design": {"dopant": "Nb", "codopant": "Tb", "share": 50}, "added_cations_1e14_per_cm2": {"Nb": 3.63, "Tb": 3.63}, "method": "Learned potentials made this structure. NEP89 quenched the two films, and PET-MAD relaxed them, and then, with every mass set to 25 u, melted the middle of the stack at 5000 K, held it at 3200 K for 4.5 ps, cooled it to 1400 K in 9 ps and then to 100 K, and relaxed it. r²SCAN in our DFT code at 500 eV (PAW, Γ point, dipole correction) then relaxed it for up to 12 steps, towards 0.12 eV/Å. Atoms tagged 0 stayed where the potentials put them, and those tagged 2 moved as one body. The undoped stacks' and crystalline oxides' values were calculated beforehand in our DFT code, with the same PAW files. A threshold shift is the vacuum step of a blank, which is the same stack with a layer of HfO₂, less this stack's. The learned potential is poor for open 4f shells, so it melted Y in place of Tb, and only the DFT relaxation tells the two apart. There Tb is trivalent, with its 4f electrons held in the core, so their levels are left out of the gap.", "check_against_measurements": "This method missed its check: for six elements, differences between mean shifts were 0.32 V off, where 0.25 was allowed and predicting no change gives 0.44. That supports a large change's direction, and not its size. The other quantities are unchecked. No measured shift was compared for Nb. No measured shift was compared for Tb.", "limits": "There is no silicon channel, gate metal or fixed charge, and the layer was put at the interface by hand. The potentials have no explicit long-range electrostatics. PET-MAD's energies favour large dipoles more than r²SCAN's do, so it probably exaggerates differences between layers. The slab's free faces can set its gap. The melt's height is fixed by an assumed volume for each oxide, which the added thickness mostly repeats.", "note": "This is one small glass. Its step scatters from glass to glass by 0.6 to 1.2 V, depending on the layer, so only the mean of many is a prediction. A state's shares are as our DFT code divides it among the atoms, and another division would give other shares.", "caution": "Some of these results are doubtful; see the notes after them.", "zero_of_the_shifts": "The blank only adds HfO₂ to HfO₂, which should shift nothing, yet its vacuum step lies 0.26 ± 0.05 V from that of the stack with no layer, for an unknown cause. So the zero of these shifts is unsure by about that much, and those from the blank were mostly more negative than the measured ones. This layer's mean shift is negative from the blank and positive from the stack with no layer, so the calculation doesn't show which way it moves a threshold.", "threshold_shift_of_all_cells_V": {"mean": -0.138, "standard_error": 0.072, "cells": 128, "mean_from_the_stack_with_no_layer": 0.127}, "r2SCAN": {"vacuum_step_hafnia_less_silica_eV": -0.703, "slab_gap_eV": 3.274, "highest_filled_state_shares": {"O": 0.93, "Si": 0.0, "Hf": 0.06, "Tb": 0.0, "Nb": 0.0}, "lowest_empty_state_shares": {"O": 0.31, "Si": 0.02, "Hf": 0.0, "Tb": 0.01, "Nb": 0.65}, "threshold_shift_V": -1.088, "largest_force_left_eV_per_angstrom": 0.068, "dopants": {"Nb": {"effective_coordination_number": 4.61, "oxygen_bond_angstrom": 1.939, "share_of_its_oxygens_on_Si": 0.37, "share_of_its_oxygens_on_Hf": 0.37}, "Tb": {"effective_coordination_number": 5.25, "oxygen_bond_angstrom": 2.282, "share_of_its_oxygens_on_Si": 0.74, "share_of_its_oxygens_on_Hf": 0.0}}, "Si_O_Si_bridges": 38, "oxygens_on_one_Si": 19, "O_O_bonds": 0}, "structure_from_the_learned_potentials": {"cell_angstrom": [10.5, 10.5, 30.0], "elements": "O O Si O Si O Si O O O O Si O Si O O Si O O O O O O Si O O O O Si O O O Si Si Si O O Si O O Si O Si O O Si Si O O Si O Si Si O Si Si O O O O O O O O O O O Si O O Si Si Hf O O Hf O Hf Hf O O O O O O Hf O Hf O O O O O Hf Hf O Hf Hf O O Hf Hf O O Hf Hf Hf O O Hf O Hf O O O O O O Hf Hf O O O Hf O Hf O O O O O O O O O O O O Hf O O O Hf Hf O O Tb O Nb Nb Nb Tb O O O Tb O Tb O O O O O O Nb O O O", "tags": "111000110001001010101111110011110111101001001100010100001011100110110101222222112212222211212222122111211211212111222212121211211121111121121121111111111111111111111111", "positions_angstrom": [[5.752, 5.562, 10.224], [2.97, 5.21, 10.288], [1.614, 5.844, 10.922], [10.055, 2.446, 9.267], [4.059, 4.326, 6.317], [10.076, 6.903, 8.109], [5.434, 6.085, 11.752], [7.644, 9.297, 12.075], [9.13, 8.247, 6.23], [6.52, 6.773, 8.072], [8.006, 0.011, 6.162], [8.72, 0.044, 12.012], [5.602, 4.932, 6.251], [1.937, 6.441, 6.009], [1.27, 7.188, 10.054], [5.473, 0.71, 6.9], [6.026, 9.061, 15.198], [7.048, 4.171, 8.304], [9.264, 7.265, 12.66], [9.766, 10.467, 8.015], [8.755, 0.643, 10.546], [5.596, 8.29, 10.164], [4.185, 0.531, 10.636], [2.946, 1.035, 9.791], [7.1, 3.393, 10.863], [0.476, 4.589, 10.671], [3.003, 5.303, 5.471], [2.064, 6.485, 7.634], [6.845, 1.288, 14.082], [10.276, 4.741, 14.977], [4.807, 3.271, 9.609], [8.531, 4.416, 17.035], [3.913, 1.186, 6.744], [8.021, 7.7, 11.73], [6.231, 4.084, 9.717], [8.302, 0.864, 13.38], [1.531, 6.099, 12.498], [9.46, 9.825, 6.525], [6.742, 6.899, 12.272], [7.665, 1.368, 8.357], [1.809, 9.397, 6.267], [8.114, 7.642, 10.092], [6.841, 5.403, 7.249], [6.835, 9.361, 8.276], [5.968, 10.409, 14.179], [0.625, 2.936, 10.445], [6.793, 7.977, 9.131], [0.389, 10.054, 5.741], [3.007, 0.001, 6.034], [6.71, 3.633, 12.455], [3.948, 2.685, 6.025], [3.406, 4.01, 9.323], [1.074, 7.456, 8.47], [0.328, 6.162, 5.704], [9.141, 1.09, 9.031], [9.542, 6.713, 6.582], [1.044, 0.448, 17.034], [3.537, 4.511, 7.798], [8.053, 4.112, 13.134], [0.591, 2.274, 11.91], [2.274, 2.808, 9.828], [3.166, 1.264, 8.189], [1.465, 8.93, 7.83], [1.613, 0.434, 10.463], [4.167, 7.019, 12.08], [2.218, 7.992, 5.505], [10.176, 9.928, 12.353], [9.936, 3.987, 16.335], [8.254, 5.712, 6.469], [6.86, 2.006, 15.512], [6.946, 0.243, 7.406], [9.999, 1.076, 17.049], [9.855, 8.786, 24.091], [2.852, 2.289, 22.523], [8.1, 4.693, 24.518], [8.104, 0.879, 23.003], [9.85, 2.291, 22.52], [4.602, 0.879, 23.006], [4.587, 4.847, 18.854], [9.954, 1.393, 18.663], [2.852, 7.537, 22.506], [1.103, 9.931, 24.523], [8.071, 1.187, 20.891], [8.107, 9.935, 24.524], [9.854, 5.01, 22.704], [6.354, 8.788, 24.095], [6.352, 10.264, 22.714], [1.105, 6.125, 22.986], [9.786, 5.562, 19.397], [0.783, 7.13, 18.278], [4.6, 9.934, 24.529], [6.733, 9.133, 19.172], [9.858, 7.537, 22.504], [2.854, 3.542, 24.104], [6.353, 3.546, 24.099], [8.101, 2.249, 24.475], [2.831, 2.48, 20.398], [9.852, 3.543, 24.102], [9.855, 10.264, 22.708], [9.019, 10.341, 16.617], [4.52, 10.315, 19.057], [7.942, 5.155, 18.746], [4.605, 2.247, 24.48], [6.167, 6.214, 18.908], [6.184, 7.562, 20.411], [1.104, 0.878, 23.002], [9.715, 2.426, 20.463], [1.242, 6.31, 20.84], [1.103, 7.489, 24.462], [10.018, 7.462, 20.176], [1.104, 4.687, 24.52], [1.275, 5.057, 18.992], [2.854, 3.73, 18.855], [8.161, 3.689, 20.28], [6.353, 5.01, 22.698], [8.106, 7.495, 24.457], [6.349, 2.29, 22.519], [2.855, 5.007, 22.706], [2.848, 7.612, 20.324], [8.104, 6.128, 22.984], [9.848, 2.34, 16.096], [4.605, 4.692, 24.52], [8.075, 6.838, 20.749], [2.853, 8.786, 24.094], [0.954, 3.54, 20.422], [5.565, 2.521, 16.935], [1.099, 2.244, 24.476], [4.549, 6.352, 20.896], [2.725, 9.012, 18.434], [4.706, 0.995, 20.817], [6.355, 7.54, 22.505], [0.95, 1.038, 20.86], [2.805, 0.91, 19.121], [4.684, 4.234, 16.947], [0.647, 8.033, 15.556], [2.904, 9.35, 15.617], [4.607, 7.494, 24.457], [5.864, 9.398, 16.815], [6.392, 2.349, 20.304], [2.853, 10.262, 22.71], [3.071, 6.282, 18.782], [4.687, 3.54, 20.502], [4.604, 6.126, 22.985], [0.983, 10.295, 19.252], [2.586, 9.368, 12.609], [3.863, 1.439, 16.44], [9.905, 5.105, 13.012], [8.222, 7.252, 17.722], [1.917, 7.798, 16.928], [7.83, 8.965, 17.616], [2.441, 0.587, 15.538], [9.61, 9.072, 14.505], [9.607, 9.159, 19.02], [0.708, 0.189, 14.416], [7.61, 8.598, 15.35], [4.891, 9.297, 11.855], [6.422, 3.609, 18.594], [2.952, 7.429, 13.894], [1.17, 8.817, 20.568], [4.998, 8.166, 14.354], [6.12, 2.21, 12.983], [2.896, 6.63, 16.001], [2.75, 1.286, 13.756], [5.86, 1.24, 18.547], [1.48, 0.388, 12.578], [0.643, 4.19, 17.372], [4.501, 8.849, 20.413], [5.448, 4.677, 12.586]]}, "structure_after_r2SCAN": {"cell_angstrom": [10.5, 10.5, 30.0], "elements": "O O Si O Si O Si O O O O Si O Si O O Si O O O O O O Si O O O O Si O O O Si Si Si O O Si O O Si O Si O O Si Si O O Si O Si Si O Si Si O O O O O O O O O O O Si O O Si Si Hf O O Hf O Hf Hf O O O O O O Hf O Hf O O O O O Hf Hf O Hf Hf O O Hf Hf O O Hf Hf Hf O O Hf O Hf O O O O O O Hf Hf O O O Hf O Hf O O O O O O O O O O O O Hf O O O Hf Hf O O Tb O Nb Nb Nb Tb O O O Tb O Tb O O O O O O Nb O O O", "tags": "111000110001001010101111110011110111101001001100010100001011100110110101222222112212222211212222122111211211212111222212121211211121111121121121111111111111111111111111", "positions_angstrom": [[5.744, 5.526, 10.184], [2.99, 5.183, 10.262], [1.625, 5.809, 10.863], [10.055, 2.446, 9.267], [4.059, 4.326, 6.317], [10.076, 6.903, 8.109], [5.434, 6.028, 11.715], [7.668, 9.233, 12.049], [9.13, 8.247, 6.23], [6.52, 6.773, 8.072], [8.006, 0.011, 6.162], [8.746, -0.026, 11.949], [5.602, 4.932, 6.251], [1.937, 6.441, 6.009], [1.284, 7.177, 10.043], [5.473, 0.71, 6.9], [6.01, 8.994, 15.059], [7.048, 4.171, 8.304], [9.268, 7.201, 12.593], [9.766, 10.467, 8.015], [8.727, 0.619, 10.512], [5.622, 8.287, 10.174], [4.119, 0.548, 10.683], [2.925, 1.025, 9.772], [7.135, 3.38, 10.828], [0.493, 4.563, 10.581], [3.003, 5.303, 5.471], [2.064, 6.485, 7.634], [6.9, 1.227, 13.958], [10.314, 4.712, 14.819], [4.82, 3.228, 9.585], [8.466, 4.314, 16.764], [3.913, 1.186, 6.744], [8.017, 7.649, 11.68], [6.235, 4.053, 9.699], [8.357, 0.819, 13.288], [1.514, 6.03, 12.433], [9.46, 9.825, 6.525], [6.766, 6.809, 12.223], [7.665, 1.368, 8.357], [1.809, 9.397, 6.267], [8.129, 7.613, 10.049], [6.841, 5.403, 7.249], [6.835, 9.361, 8.276], [6.021, 10.356, 14.065], [0.649, 2.91, 10.412], [6.793, 7.977, 9.131], [0.389, 10.054, 5.741], [3.007, 0.001, 6.034], [6.699, 3.57, 12.416], [3.948, 2.685, 6.025], [3.426, 3.981, 9.311], [1.074, 7.456, 8.47], [0.328, 6.162, 5.704], [9.141, 1.09, 9.031], [9.542, 6.713, 6.582], [1.024, 0.397, 16.776], [3.537, 4.511, 7.798], [8.014, 4.028, 13.154], [0.606, 2.249, 11.87], [2.29, 2.788, 9.814], [3.166, 1.264, 8.189], [1.465, 8.93, 7.83], [1.554, 0.416, 10.339], [4.165, 6.953, 11.988], [2.218, 7.992, 5.505], [10.196, 9.83, 12.211], [9.872, 3.87, 16.091], [8.254, 5.712, 6.469], [6.935, 1.966, 15.364], [6.946, 0.243, 7.406], [9.97, 0.996, 16.73], [9.792, 8.649, 23.732], [2.788, 2.152, 22.163], [8.037, 4.556, 24.159], [8.04, 0.742, 22.644], [9.786, 2.154, 22.16], [4.539, 0.742, 22.647], [4.525, 4.774, 18.549], [9.879, 1.306, 18.334], [2.788, 7.4, 22.147], [1.04, 9.794, 24.164], [8.027, 1.08, 20.54], [8.043, 9.798, 24.165], [9.79, 4.872, 22.344], [6.29, 8.65, 23.736], [6.288, 10.126, 22.355], [1.042, 5.987, 22.627], [9.734, 5.402, 19.113], [0.667, 6.988, 17.95], [4.536, 9.797, 24.17], [6.773, 9.061, 18.948], [9.795, 7.4, 22.144], [2.79, 3.405, 23.745], [6.289, 3.408, 23.74], [8.038, 2.112, 24.116], [2.807, 2.358, 20.06], [9.788, 3.406, 23.742], [9.791, 10.126, 22.348], [9.036, 10.226, 16.306], [4.519, 10.224, 18.673], [7.871, 5.078, 18.469], [4.541, 2.11, 24.12], [6.086, 6.164, 18.536], [6.125, 7.465, 20.065], [1.04, 0.741, 22.642], [9.657, 2.344, 20.125], [1.186, 6.204, 20.493], [1.04, 7.351, 24.103], [9.956, 7.329, 19.814], [1.04, 4.55, 24.16], [1.212, 4.923, 18.714], [2.812, 3.64, 18.544], [8.097, 3.588, 19.979], [6.29, 4.873, 22.339], [8.043, 7.358, 24.098], [6.285, 2.152, 22.16], [2.792, 4.87, 22.346], [2.792, 7.528, 20.006], [8.04, 5.99, 22.625], [9.783, 2.244, 15.762], [4.541, 4.554, 24.161], [8.006, 6.677, 20.38], [2.79, 8.648, 23.735], [0.919, 3.417, 20.128], [5.55, 2.476, 16.68], [1.036, 2.107, 24.117], [4.474, 6.234, 20.526], [2.655, 8.893, 18.137], [4.662, 0.876, 20.469], [6.292, 7.403, 22.146], [0.9, 0.925, 20.515], [2.78, 0.785, 18.792], [4.626, 4.159, 16.642], [0.794, 7.844, 15.236], [2.919, 9.228, 15.457], [4.543, 7.357, 24.098], [5.79, 9.32, 16.66], [6.35, 2.249, 19.995], [2.79, 10.125, 22.351], [2.973, 6.225, 18.418], [4.628, 3.433, 20.186], [4.54, 5.989, 22.625], [0.941, 10.205, 18.938], [2.572, 9.272, 12.438], [3.913, 1.275, 16.265], [9.874, 5.021, 12.864], [8.249, 7.144, 17.521], [1.978, 7.598, 16.732], [7.864, 8.866, 17.399], [2.467, 0.464, 15.365], [9.655, 8.892, 14.345], [9.562, 9.083, 18.685], [0.744, 0.068, 14.252], [7.574, 8.482, 15.232], [4.881, 9.268, 11.893], [6.346, 3.564, 18.32], [2.878, 7.342, 13.761], [1.092, 8.7, 20.224], [4.991, 8.16, 14.149], [6.124, 2.117, 12.864], [3.019, 6.486, 15.795], [2.797, 1.173, 13.59], [5.874, 1.164, 18.253], [1.504, 0.303, 12.437], [0.557, 3.968, 17.163], [4.458, 8.738, 20.012], [5.437, 4.608, 12.532]]}, "notes_on_the_results": {"known_limit": "Where our DFT code holds a lanthanide's 4f shell in the core, it uses pslibrary's PAW files with an added f projector. That projector was set by agreement with VASP, so a repeat in VASP isn't wholly independent. "}, "run_times": ["melt and quench of 2 cells with the learned potential PET-MAD, 64 runs (168 atoms): 2,110 to 5,756 s each on 4 vCPUs (AMD EPYC, Intel Xeon).", "r²SCAN relaxation in our DFT code, 128 runs (168 atoms): 141 to 1,227 s each on 16 vCPUs (AMD EPYC, Intel Xeon).", "HSE06 single point in our DFT code, 4 runs (168 atoms): 643 to 1,823 s each on 16 vCPUs (AMD EPYC, Intel Xeon)."]}